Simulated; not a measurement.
{"formula": "V7Al", "space_group": "Cmmm", "property": "optical response and colour of a metal", "method": {"name": "r²SCAN", "program": "dft", "known_error": "In our tests on 21 metals, its reflectance near 633 nm missed the measured one by 4 percentage points in the median, but by 19 to 28 in copper, TiN and AuAl₂, and in an earlier test by 38 in VN."}, "notes": ["The spectrum is that of independent particles, without local fields or spin–orbit coupling. The free electrons' damping isn't calculated, but taken as 0.1 eV. The transitions between bands are smeared by 0.1 eV, and their lifetimes, which would smooth peaks and dips, are left out.", "A reflectance is a flat surface's at normal incidence, and the colour is that of its mirror reflection in daylight. They and ε are means over polarisations. The film is free-standing and has that mean ε, and the sunlight is AM1.5G. The sphere is far smaller than the wavelength, and a value for a range is a mean over photon energy. The dip is the lowest clear local minimum from 390 to 750 nm, and its place is only rough.", "These are the figures of the magnetic order that is given, and can change much with that order. The plasma energy and colour can be far off if the moments are false. Its magnetic order, with its orbitals, has less symmetry than the structure, and so adds to any difference between polarisations. Domains, or warmth, would average that part out.", "The lowest plasmon is taken as the first energy at which ε₁ rises through zero with an ε₂ under 2, or under 5 if that zero is sharp. The strongest peak of energy loss can lie far higher. Over 8 eV ε₁ often grazes zero, so the plasmon can be many eV wide, and another zero could have counted. Its energy hasn't been tested against measurement."], "caution": "The crystal's structure or ground state is in some doubt; see the notes after the results.", "structure": {"cell": {"a": 6.052, "b": 8.606, "c": 4.149}, "sites": [["V", "2a", 0, 0, 0], ["V", "4e", 0.25, 0.25, 0], ["V", "4h", 0.2225, 0, 0.5], ["V", "4j", 0, 0.2599, 0.5], ["Al", "2b", 0.5, 0, 0]], "relaxed_in": "r²SCAN", "starting_structure": "a guess, made by putting other elements into another crystal's structure, and relaxing or resizing it with learned potentials"}, "values": {"unscreened_plasma_energy_of_free_electrons_eV": 3.09, "least_unscreened_plasma_energy_over_polarisations_eV": 2.63, "polarisation_of_plasmon_and_onset": "along a", "lowest_plasmon_eV": 16.96, "interband_onset_eV": null, "reflectance_percent": {"450 nm": 53, "550 nm": 53, "633 nm": 57, "650 nm": 58}, "permittivity_at_633_nm": {"ε1": -1.5, "ε2": 22}, "dip_in_reflectance": {"wavelength_nm": 480, "reflectance_percent": 51}, "interband_ε2": {"0.5 eV": 111, "0.75 eV": 70, "1 eV": 60, "1.25 eV": 42, "1.5 eV": 32, "2 eV": 22, "3 eV": 25, "5 eV": 8.0}, "plasmonic_quality_−ε1/ε2_at_633_nm": 0.07, "colour_CIELAB": {"L*": 78, "a*": 3, "b*": 0, "C*": 3}, "sunlight_absorbed_by_an_opaque_piece_percent": 37, "daylight_through_a_10_nm_film_percent": 21, "width_of_hyperbolic_range_eV": 0.0, "absorption_of_a_small_sphere_in_water_um2_per_um3": {"400 to 700 nm": 11, "700 to 1350 nm": 4.0}, "mean_interband_ε2_from_800_to_2500_nm": 59}, "ground_state": {"method": "r²SCAN", "program": "dft", "energy_above_hull_meV_per_atom": 43, "magnetic_order": "ferrimagnetic", "kind_of_order_is_decided_in_this_method": false}, "notes_on_the_results": {"notes": ["The free electrons' plasma energy is 3.09 eV (3.7 along a, 2.6 along b and 2.8 along c). The plasmon is given for light polarised along a, where the crystal conducts best. That polarisation's ε₁ first rises through zero at 1.93 eV, but with an ε₂ of 21 that is too damped to count as a plasmon. The lowest zero that is sharp, or has little loss, is the plasmon at 16.96 eV.", "Up to 8 eV, the mean ε₂ of the transitions between bands has local peaks of 26 at 3.2 eV and 5.2 at 7.0 eV. For light polarised along a, the ε₂ of the transitions between bands is already over 1 at 0.3 eV, the lowest energy that is looked at, so no onset is given. A clear window, in which it stays under 1 just above the plasmon, is looked for only where the plasmon lies under 5 eV.", "At 633 nm, by axis, ε is 0.57 + 21i along a, −3.3 + 21i along b and −1.8 + 25i along c. Depending on the polarisation, it reflects 54% along a, 58% along b and 59% along c, a contrast of 5 points.", "The absorption of a small sphere of it in water has no strong, clear peak between 0.5 and 5 eV, but rises to 52 μm² per μm³ by 5 eV. The sphere's plasmon needs ε₁ near −3.5 and a small ε₂.", "From 1.94 eV to 2.26 eV, ε₁ is negative for one polarisation and positive for another, and that is the widest of several such stretches. But to count as hyperbolic it has to be larger in size than ε₂ in both, and no such range is 0.05 eV wide. Within that stretch it comes nearest at 2.05 eV, where ε is 2.5 + 21i along a, −2.5 + 20i along b and −0.18 + 24i along c.", "The remaining notes are on the crystal's structure and ground state.", "Learned potentials relaxed some other structures of this formula and put them higher, and DFT didn't calculate them, so one may still be lower.", "The magnetic order is undecided, since the lowest states are too close to rank with confidence. DFT often gives a metal weak moments that the real one lacks, so this one's may not be real."]}, "run_times": {"this_property": ["r²SCAN single point with independent-particle optics (8 atoms, 768 k-points, 384-point k-mesh for the optics, 119 bands, k·p interpolation between the k-points, spin-polarised): 78 s on 16 vCPUs (AMD EPYC)."]}}